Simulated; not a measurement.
{"material": "amorphous La₅₁Al₂₆Si₁₄Ta₉ oxide", "family": "silicate, aluminate and oxynitride glasses", "design": {"Al": 26, "Mg": 0, "Sr": 0, "La": 51, "Y": 0, "Sc": 0, "Ta": 9, "Ti": 0, "nitrogen": 0}, "nominal_atomic_percent": {"La": 19.17, "Al": 9.77, "Si": 5.26, "Ta": 3.38, "O": 62.41}, "method": "A learned potential (a NEP fitted to r²SCAN) cooled 16 melts of about 400 atoms from 3331 K at 7 K/ps in LAMMPS. Anions were kept from pairing in the melts, and any percentage of N in the name is of the anions. The densities and neighbours are the potential's, at 300 K, over the 16 that stayed amorphous. The mean coordination counts the anions around a cation, which lie within 2.4 Å of Al, 3.2 Å of La, 2.1 Å of Si and 2.6 Å of Ta. The neighbours are counted in the same way. The rest are means over small cells, which the potential quenched faster. r²SCAN in the DFT code relaxed the atoms without spin, in a cell whose volume the potential had set, and HSE06 was run on the result. A gap lies between a cell's highest filled and lowest empty levels at Γ, so tail and defect states count. The formation energy is from the elements' crystals and O₂ and N₂ molecules, with no correction. The quench is many orders of magnitude faster than any real melt's, and the glass has no hydrogen or pores, so a deposited film may be denser or lighter. This composition may crystallise or unmix when it is really melted.", "check_against_measurements": {"summary": "This method's density was compared with 56 measurements on bulk silicate, aluminate and oxynitride glasses, of which 23 were new after the potential's last refit. It was 4% low on average and 11% low at worst, in the only glass with Ta, and a change between two glasses was off by 3.7% (root mean square). Only one glass had Ti, and every one with nitrogen also had Mg, Sr, Sc, Y or La. The number density is the same quantity over the known mean mass, so it has the same errors. No deposited film was compared, and nor was any gap, formation energy or coordination number.", "properties": {"density": {"bar": "met", "least_change_taken_as_resolved": "8%"}, "number density": {"bar": "met", "least_change_taken_as_resolved": "8%"}}}, "density_g_per_cm3": {"mean": 5.33, "standard_error": 0.012}, "atoms_per_nm3": {"mean": 68.49, "standard_error": 0.156}, "mean_coordination": {"mean": 5.888, "standard_error": 0.016}, "formation_energy_ev_per_atom": {"mean": -3.411, "standard_error": 0.003}, "r2scan_gap_ev": {"mean": 4.333, "standard_error": 0.047}, "hse06_gap_ev": {"mean": 5.467, "standard_error": 0.053}, "each_glass_density_g_per_cm3": [5.392, 5.358, 5.294, 5.331, 5.3, 5.442, 5.301, 5.308, 5.271, 5.352, 5.35, 5.324, 5.299, 5.358, 5.258, 5.343], "neighbours": {"Al": {"O": {"number": 4.195, "distance_angstrom": 1.793}}, "La": {"O": {"number": 7.282, "distance_angstrom": 2.571}}, "Si": {"O": {"number": 4.0, "distance_angstrom": 1.638}}, "Ta": {"O": {"number": 5.806, "distance_angstrom": 2.004}}}, "small_cells": {"asked": 6, "relaxed": 6, "with_hse06": 6, "whose_relaxation_ended_early": 0, "with_crystalline_order": 0}, "run_times": ["a learned potential's quench at 7 K/ps in LAMMPS, 4 melts to a run, 4 runs (401 to 402 atoms): 2,894 to 4,217 s each on 4 vCPUs (AMD EPYC).", "a learned potential's quench of 6 small cells in LAMMPS (80 atoms): 215 s on 4 vCPUs (AMD EPYC).", "r²SCAN relaxation, 6 runs (80 to 82 atoms): 31 to 70 s each on 16 vCPUs (AMD EPYC, Intel Xeon).", "r²SCAN single point, 6 runs (80 to 82 atoms): 9 to 15 s each on 16 vCPUs (AMD EPYC, Intel Xeon).", "HSE06 single point, 6 runs (80 to 82 atoms): 17 to 50 s each on 16 vCPUs (AMD EPYC, Intel Xeon)."]}